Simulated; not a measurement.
{"formula": "Cr2RhIr", "space_group": "Pmm2", "property": "Mössbauer parameters", "of": {"nucleus": "193Ir"}, "method": {"name": "r²SCAN", "program": "dft", "known_error": "These runs use the DFT code's usual PAW data, as the ground state did."}, "notes": ["The hyperfine field rests on the calculated magnetic order, leaves out its orbital and dipolar parts, which can be as large, and isn't given as a value. It has hardly been tested at this nucleus, and may be several times off.", "Spin–orbit coupling is left out, which can move the gradients at and beside Ir. In our tests it moved some heavy elements' by next to nothing, and Bi's in Bi₂Se₃ by over half.", "The gradients are those of the magnetic state, whose order, uneven filling of the orbitals or slight distortion can give a site a gradient or an asymmetry that the structure's symmetry forbids.", "The remaining notes are on the crystal's structure and ground state.", "A non-collinear magnetic order, of which none was calculated, may be lower.", "r²SCAN can give a metal moments that are too large, or that the real one lacks, and can choose the wrong order.", "r²SCAN's large moments on Cr made several metals' volumes over 5% too large in our tests."], "caution": "The crystal's structure or ground state is in some doubt; see the notes after the results.", "values": {"sites": {"Ir": {"isomer_shift_mm_per_s": 1.21, "quadrupole_splitting_mm_per_s": -1.89, "Vzz_1e21_V_per_m2": -12.3, "asymmetry": 0.09, "Vzz_axis": "along a (towards a neighbouring Ir)", "contact_hyperfine_field_T": null}}}, "structure": {"cell": {"a": 2.732, "b": 4.289, "c": 4.594}, "sites": [["Cr", "1a", 0, 0, 0], ["Cr", "1b", 0, 0.5, 0.3528], ["Rh", "1c", 0.5, 0, 0.4903], ["Ir", "1d", 0.5, 0.5, 0.8592]], "relaxed_in": "r²SCAN", "starting_structure": "a calculated one from the Alexandria database"}, "ground_state": {"method": "r²SCAN", "program": "dft", "energy_above_hull_meV_per_atom": 0, "magnetic_order": "antiferromagnetic"}, "notes_on_the_results": {"notes": ["The parameters are for atoms at rest. Velocities are for the γ ray of 73 keV. The splitting has the sign of eQVzz, for the ground level's tabulated quadrupole moment Q of +751 mb (Stone, IAEA, INDC(NDS)-0833, 2021).", "At Ir the calculation gives a contact hyperfine field of zero.", "By Löwdin's projections in the DFT code, Ir's d orbitals hold 7.98 electrons, and dxy + dx²−y² − (dxz + dyz)/2 − dz² is +0.01, with z along the axis of Vzz. These counts move charge from anions to cations, so they compare only between sites with like neighbours, and to about 0.03 electron. A positive imbalance makes Vzz more positive, but uneven p orbitals, which aren't counted, often outweigh it.", "The isomer shift is against Ir metal, from the density at the nucleus by a straight line that is fitted to the measured shifts of 7 sites. So few sites make the known error itself unsure, and five of them are complex ions, which we calculated in salts of our own choice.", "The remaining notes are on the crystal's structure and ground state.", "In its magnetic order, a distortion strains the crystal by up to 0.3% and shifts atoms by up to 0.02 Å, which is averaged out in the structure that is given."]}, "run_times": {"this_property": ["r²SCAN single point with electric field gradients (8 atoms, 3,600 k-points, spin-polarised): 5.2 min on 16 vCPUs (Intel Xeon).", "r²SCAN single point with electric field gradients on a coarser k-mesh as a check (8 atoms, 1,792 k-points, spin-polarised): 2.8 min on 16 vCPUs (Intel Xeon).", "r²SCAN single point (8 atoms, 810 k-points, spin-polarised): 39 s on 16 vCPUs (AMD EPYC).", "Together these used 2.3 vCPU-hours."]}}